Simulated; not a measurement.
{"formula": "SrIn2Se4", "space_group": "Fddd", "property": "band gap", "method": {"name": "HSE06, without phonons or spin–orbit coupling, but for the values that name the coupling", "program": "dft", "known_error": "In our tests on 150 semiconductors to which it gave 1 to 4 eV, HSE06 missed the measured gap by 0.3 eV on average, and was up to about 1 eV too narrow in ionic ones."}, "notes": ["In our tests on 16 gaps under 4 eV, HSE06 with the coupling was 0.2 eV narrower than measured on average, and it can be 1 eV narrower in an ionic crystal."], "values": {"band_gap_eV": 2.55, "gap_type": "direct", "valence_top_at": "Γ", "conduction_bottom_at": "Γ", "least_direct_gap_eV": 2.55, "band_gap_with_spin_orbit_eV": 2.45}, "structure": {"origin_choice": 2, "cell": {"a": 13.551, "b": 21.907, "c": 21.977}, "sites": [["Sr", "8a", 0.125, 0.125, 0.125], ["Sr", "8b", 0.125, 0.125, 0.625], ["Sr", "16f", 0.125, 0.3722, 0.125], ["In", "32h", 0.0883, 0.0001, 0.9458], ["In", "32h", 0.1248, 0.2506, 0.4888], ["Se", "32h", 0.0014, 0.0901, 0.4999], ["Se", "32h", 0.0012, 0.3409, 0.2498], ["Se", "32h", 0.0094, 0.0014, 0.1577], ["Se", "32h", 0.0178, 0.2514, 0.5889]], "relaxed_in": "r²SCAN+rVV10", "starting_structure": "a calculated one from the Materials Project"}, "ground_state": {"method": "r²SCAN+rVV10", "program": "dft", "energy_above_hull_meV_per_atom": 0, "band_gap_eV": 2.14, "magnetic_order": "none"}, "notes_on_the_results": {"notes": ["The gap with spin–orbit coupling is HSE06's, less the 0.10 eV that the coupling takes from the gap in r²SCAN on this structure."]}, "run_times": {"this_property": ["HSE06 single point with band energies (56 atoms, 4 k-points, bands at 2 k-points): 63 s on 32 vCPUs (AMD EPYC).", "r²SCAN single point, 2 runs (56 atoms): 53 s (2×2×2 k-mesh) and 74 s (3×3×3 k-mesh) on 4 vCPUs (Intel Xeon 6975P-C).", "r²SCAN single point with band energies, 2 runs (56 atoms, 2×2×2 k-mesh): 3.6 min (bands at 14 k-points) and 6.0 min (bands at 12 k-points) on 4 vCPUs.", "r²SCAN+SOC single point with band energies (56 atoms, 2×2×2 k-mesh, with a search for the band edges over many further k-points): 2.2 min on 16 vCPUs (AMD EPYC).", "Together these used 1.9 vCPU-hours.", "Of these, the runs added for a study of the band edges with spin–orbit coupling (methods run: r²SCAN, r²SCAN+SOC) used 82 vCPU-minutes.", "A calculation may also rest on runs that weren't added for it."]}}